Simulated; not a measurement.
{"formula": "Cs2ZnGe3Se8", "space_group": "P2_12_12_1", "property": "the gap and the moments in a hybrid functional", "method": {"name": "a hybrid functional, starting from the crystal as relaxed in r²SCAN+rVV10", "program": "dft", "settings": {"hybrid": "PBE0"}, "run_in": "PBE0", "as_run": ["The DFT code calculated the crystal as relaxed in r²SCAN+rVV10, with no atom moved, in PBE0, which has 25% exact exchange at every range, with the rest of exchange and correlation from PBE."], "in_general": "Bands and any moments are made self-consistent in the hybrid from the ground state's magnetic order, with atoms held and without spin–orbit coupling. The less a crystal screens, the more exact exchange it needs. In our tests against 125 nonmagnetic solids' measured gaps, HSE06 was mostly nearer where PBE0 gave under 5 eV, which averaged 0.5 too wide. PBE0 was nearer above. Beyond 6.5 eV both fell short. The DFT code gives the levels and the moments, and our own scripts find the band edges among them."}, "notes": ["The DFT code calculated the crystal as relaxed in r²SCAN+rVV10, with no atom moved, in PBE0, which has 25% exact exchange at every range, with the rest of exchange and correlation from PBE."], "structure": {"cell": {"a": 7.578, "b": 12.493, "c": 17.674}, "sites": [["Cs", "4a", 0.2462, 0.1837, 0.3488], ["Cs", "4a", 0.2475, 0.1213, 0.9472], ["Zn", "4a", 0.0094, 0.9985, 0.6522], ["Ge", "4a", 0.009, 0.5196, 0.3474], ["Ge", "4a", 0.2368, 0.5519, 0.6782], ["Ge", "4a", 0.2373, 0.5622, 0.017], ["Se", "4a", 0.0037, 0.8947, 0.0478], ["Se", "4a", 0.0062, 0.902, 0.2612], ["Se", "4a", 0.0157, 0.115, 0.7647], ["Se", "4a", 0.0201, 0.1176, 0.5406], ["Se", "4a", 0.2374, 0.3662, 0.6422], ["Se", "4a", 0.2406, 0.1282, 0.1505], ["Se", "4a", 0.2402, 0.374, 0.8444], ["Se", "4a", 0.2401, 0.3766, 0.0521]], "relaxed_in": "r²SCAN+rVV10", "starting_structure": "a measured one from the Crystallography Open Database"}, "values": {"band_gap_by_PBE0_in_eV": 3.01}, "notes_on_the_results": {"notes": ["Band gap (PBE0): 3.01 eV, direct, at a point near k = (0, 0.17, 0). r²SCAN+rVV10's own gap is 1.71 eV, and direct. Here k is in the reciprocal axes of the conventional cell."]}, "run_times": {"this_calculation": ["PBE0 single point with band energies (56 atoms, 4 k-points, bands at 3 k-points): 4.3 min on 32 vCPUs (AMD EPYC)."]}}